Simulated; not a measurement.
{"formula": "ZrTi2Ni9", "space_group": "R3m", "property": "optical response and colour of a metal", "method": {"name": "r²SCAN", "program": "dft", "known_error": "In our tests on 21 metals, its reflectance near 633 nm missed the measured one by 4 percentage points in the median, but by 19 to 28 in copper, TiN and AuAl₂, and in an earlier test by 38 in VN."}, "notes": ["The spectrum is that of independent particles, without local fields or spin–orbit coupling. The free electrons' damping isn't calculated, but taken as 0.1 eV. The transitions between bands are smeared by 0.1 eV, and their lifetimes, which would smooth peaks and dips, are left out.", "A reflectance is a flat surface's at normal incidence, and the colour is that of its mirror reflection in daylight. They and ε are means over polarisations. The film is free-standing and has that mean ε, and the sunlight is AM1.5G. The sphere is far smaller than the wavelength, and a value for a range is a mean over photon energy.", "The lowest plasmon is taken as the first energy at which ε₁ rises through zero with an ε₂ under 2, or under 5 if that zero is sharp. The strongest peak of energy loss can lie far higher. Over 8 eV ε₁ often grazes zero, so the plasmon can be many eV wide, and another zero could have counted. Its energy hasn't been tested against measurement."], "values": {"unscreened_plasma_energy_of_free_electrons_eV": 2.21, "least_unscreened_plasma_energy_over_polarisations_eV": 2.09, "polarisation_of_plasmon_and_onset": "along c", "lowest_plasmon_eV": 15.16, "interband_onset_eV": null, "reflectance_percent": {"450 nm": 65, "550 nm": 66, "633 nm": 61, "650 nm": 61}, "permittivity_at_633_nm": {"ε1": 13, "ε2": 41}, "interband_ε2": {"0.5 eV": 14, "0.75 eV": 32, "1 eV": 38, "1.25 eV": 41, "1.5 eV": 45, "2 eV": 42, "3 eV": 20, "5 eV": 8.2}, "colour_CIELAB": {"L*": 84, "a*": -2, "b*": 0, "C*": 2}, "sunlight_absorbed_by_an_opaque_piece_percent": 38, "daylight_through_a_10_nm_film_percent": 9, "width_of_hyperbolic_range_eV": 0.0, "absorption_of_a_small_sphere_in_water_um2_per_um3": {"400 to 700 nm": 8.4, "700 to 1350 nm": 2.3}, "mean_interband_ε2_from_800_to_2500_nm": 36}, "structure": {"cell": {"a": 5.124, "c": 18.792}, "sites": [["Zr", "3a", 0, 0, 0], ["Ti", "3a", 0, 0, 0.2198], ["Ti", "3a", 0, 0, 0.4375], ["Ni", "9b", 0.1585, 0.8415, 0.778], ["Ni", "9b", 0.1631, 0.8369, 0.5511], ["Ni", "9b", 0.1733, 0.8267, 0.33]], "relaxed_in": "r²SCAN", "starting_structure": "a calculated one from the Materials Project"}, "ground_state": {"method": "r²SCAN", "program": "dft", "energy_above_hull_meV_per_atom": 19, "magnetic_order": "none"}, "notes_on_the_results": {"notes": ["The free electrons' plasma energy is 2.21 eV (2.1 across c and 2.4 along c). The plasmon is given for light polarised along c, where the crystal conducts best. That polarisation's ε₁ first rises through zero at 0.34 eV, but with an ε₂ of 40 that is too damped to count as a plasmon. The lowest zero that is sharp, or has little loss, is the plasmon at 15.16 eV.", "Up to 8 eV, the mean ε₂ of the transitions between bands has a local peak of 46 at 2.1 eV. For light polarised along c, the ε₂ of the transitions between bands is already over 1 at 0.3 eV, the lowest energy that is looked at, so no onset is given. A clear window, in which it stays under 1 just above the plasmon, is looked for only where the plasmon lies under 5 eV.", "At 633 nm, depending on the polarisation, it reflects 63% across c and 58% along c, a contrast of 5 points.", "The absorption of a small sphere of it in water has no strong, clear peak between 0.5 and 5 eV, but rises to 61 μm² per μm³ by 5 eV. The sphere's plasmon needs ε₁ near −3.5 and a small ε₂.", "From 2.19 eV to 2.34 eV, ε₁ is negative for one polarisation and positive for another. But to count as hyperbolic it has to be larger in size than ε₂ in both, and no such range is 0.05 eV wide. Within that stretch it comes nearest at 2.25 eV, where ε is −5.1 + 49i across c and 3.0 + 32i along c."]}, "run_times": {"this_property": ["r²SCAN single point with independent-particle optics (12 atoms, 500 k-points, 207 bands, k·p interpolation between the k-points): 7.1 min on 4 vCPUs (Intel Xeon)."]}}